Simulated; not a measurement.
{"film": "amorphous Ga–Zn oxide (Ga:Zn = 1:1)", "defect": "one added H", "method": "Plane-wave PAW DFT in VASP 6.6.1, with the potentials In_d, Ga_d_GW, Zn, O and H, at 450 eV, in a periodic amorphous cell of about 72 metal atoms, made self-consistent at the one k-point (¼, ¼, ¼). Each run begins with a rough one in PBEsol, which in a charged cell gives a BRMIX warning, as it starts from neutral atoms. Every run is a single point at a structure that r²SCAN relaxed in our DFT code, in a cell that a learned potential had quenched. A defect's structure is a minimum from a search about one site. It needn't be the lowest there, nor its charge the stable one. The cell has one defect for about 100 O, and a uniform background cancels any charge. Its O are matched to the perfect film's by the least movement, which also names any vacant site, and a distance from the defect is from the nearest of that site and its H. The O K edge is the absorption of X-rays by one O's 1s electron, in the dipole approximation, as the mean of three polarisations. The cell is made self-consistent, without spin, with a whole 1s electron or half of one taken from that O and from the cell, in the meta-GGA r²SCAN or LAK. With that density held, the empty levels are found at four special k-points. A line's energy is its level, plus the cost in total energy of the whole hole in the same functional, plus one constant for each method, which puts crystalline ZnO's highest peak at 537.6 eV, the median of seven published spectra, which span 1.1 eV. Lines are Gaussians, 1 eV wide at half height, and there are no vibrations or excitations of a second electron. Everything is for 528 to 548 eV. The edge is where the cross-section first reaches 0.25 Mb, the mean energy is weighted by it, and a peak is a maximum that stands out by 3% of the highest. An initial-state shift is the depth of r²SCAN's 1s level with no hole, less the mean in the perfect cell. For that, the levels of the half of the atoms that lie furthest from the defect are aligned with the perfect cell's. The O is the hydroxyl's, or at a vacancy the one within 4 Å whose level the vacancy changes most, up or down. It's compared with the O at the same site of the perfect film. A film's spectrum would be the mean over all its O. The initial-state shifts aren't corrected for the charged defect's periodic images or background. In, Ga and Zn count as bonded to O within 2.65, 2.35 and 2.5 Å, and to H within 2.45, 2.2 and 2.25, and H to O within 1.3.", "film's_making": "The film is modelled by 8 cubic, periodic and stoichiometric cells of 162 atoms, with no surface and no hydrogen of their own. A learned potential cooled each from a melt, at 10 K/ps from 1,900 to 700 K, at no pressure. r²SCAN relaxed the cells to zero pressure, though a cube keeps a shear stress of about 1 GPa, and aged them: it put a vacancy (neutral, and +2) or a proton at each O, or a hydride beside each metal atom, relaxed, undid that and relaxed again, and kept any form that was over 0.04 eV lower with no O–O or metal–metal bond. A wider search can still find lower ones. A sputtered or ALD film isn't made so, and its structure may differ.", "known_errors": "At three sites in r²SCAN with a whole hole, a 3×3×3 mesh in place of the four k-points changed the cross-section by 1% on average, and moved the edge and peaks by at most 0.1 eV, though a faint peak can come or go. No larger cell was tried, and no second code has repeated a spectrum.", "lab_check": "Six measured peaks of crystalline β-Ga₂O₃, In₂O₃ and Mg(OH)₂ were compared with our nearest ones. On the scale that we had fixed beforehand, from the highest peaks of ZnO and MgO, r²SCAN's with a whole hole were 1.0 eV off on average, or 30% of the peaks' spacing, which misses our bar of 15%. That matched different peaks of MgO, so after seeing the spectra we set the scale here on ZnO alone. On it the miss is 0.5 eV (15%) with a whole hole in either functional, which is no fresh test. Half a hole does as well on the oxides, but gives no separate first peak in the hydroxide. The heights weren't checked, and we found no measured spectrum of a film like these or of a defect.", "series": "O K edges: added H atoms in amorphous Ga–Zn oxide (Ga:Zn = 1:1)", "cell": {"name": "cell 3, site 80", "atoms_with_no_defect": "Ga36 Zn36 O90", "side_Å": 12.71, "film's_density_g/cm³": 5.17}, "charge": "+1", "hydrogen_is": "a hydroxyl", "atoms_within_4_Å_of_the_defect_or_described_below,_by_their_numbers_in_this_cell,_xyz_in_Å": "H 162: 0.00 0.00 0.00; O 158: -0.79 -0.40 0.43; O 80: 1.28 1.06 -0.40; Zn 39: -0.36 2.29 -0.36; Ga 10: -2.56 -0.07 -0.27; Ga 24: 2.18 0.61 1.23; Zn 71: -0.51 -2.51 0.64; Zn 53: -1.06 -0.22 2.42; O 76: 0.91 0.58 2.53; O 125: -1.99 -0.94 -1.92; Ga 8: 1.98 0.61 -2.07; O 144: 2.39 -1.24 1.17; O 160: -2.23 1.73 -0.83; O 132: 0.88 -3.02 -0.52; O 110: -0.26 -2.05 2.59; Ga 23: 2.50 -2.18 -0.46; O 116: -0.20 3.05 1.41; Zn 67: -1.11 0.14 -3.21; O 102: 0.77 0.13 -3.34; O 85: -3.06 -0.41 1.63; O 126: 3.03 -0.88 -1.72; O 111: -2.31 -2.83 0.12; Ga 30: 0.28 2.23 2.99; Ga 9: 1.66 -2.18 2.66", "about_this_form": ["A wider search in r²SCAN has since found a lower form at this site and charge."], "O": "atom 158", "is": "a hydroxyl's O", "neighbours_(and_how_many_O_each_metal_has)": "Ga at 1.93 Å (5 O), Zn at 2.02 Å (5 O), Zn at 2.14 Å (4 O); H at 0.983 Å", "from_the_defect_Å": 0.98, "in_the_perfect_film": "Ga at 1.88 Å (5 O), Zn at 1.96 Å (5 O), Zn at 2.00 Å (4 O), Zn at 2.13 Å (5 O)", "moved_from_there_Å": 0.34, "initial-state_shift_in_r²SCAN_eV": 0.63, "of_which_the_change_from_the_perfect_film_eV": 1.08, "absorption_in_the_perfect_film": {"cross-section_in_Mb_at_every_0.5_eV_from_528_eV": {"r²SCAN, whole hole": "0.00 0.00 0.00 0.00 0.00 0.00 0.02 0.06 0.16 0.29 0.49 0.78 1.06 1.19 1.07 0.86 0.62 0.44 0.44 0.60 0.77 0.81 0.81 0.83 0.85 0.83 0.74 0.62 0.57 0.57 0.56 0.51 0.43 0.36 0.32 0.32 0.32 0.31 0.32 0.34 0.36", "r²SCAN, half a hole": "0.00 0.00 0.00 0.00 0.00 0.02 0.05 0.11 0.19 0.29 0.46 0.66 0.89 1.12 1.14 0.99 0.74 0.55 0.57 0.70 0.80 0.82 0.86 0.96 1.02 1.00 0.90 0.80 0.78 0.81 0.79 0.67 0.56 0.47 0.41 0.39 0.36 0.36 0.39 0.40 0.43", "LAK, whole hole": "0.00 0.00 0.00 0.00 0.00 0.01 0.02 0.08 0.18 0.31 0.52 0.81 1.05 1.13 1.02 0.81 0.56 0.41 0.43 0.59 0.74 0.79 0.78 0.79 0.81 0.79 0.71 0.60 0.54 0.55 0.55 0.51 0.43 0.36 0.32 0.31 0.31 0.30 0.32 0.34 0.35"}, "peaks_in_eV_(and_Mb)": {"r²SCAN, whole hole": "534.5 (1.19), 540.1 (0.86)", "r²SCAN, half a hole": "534.8 (1.16), 540.1 (1.03)", "LAK, whole hole": "534.4 (1.13), 540.0 (0.81)"}, "edge_eV": {"r²SCAN, whole hole": 532.35, "r²SCAN, half a hole": 532.35, "LAK, whole hole": 532.29}, "mean_energy_eV": {"r²SCAN, whole hole": 538.93, "r²SCAN, half a hole": 539.31, "LAK, whole hole": 538.92}}, "absorption_with_the_defect": {"cross-section_in_Mb_at_every_0.5_eV_from_528_eV": {"r²SCAN, whole hole": "0.00 0.00 0.00 0.00 0.00 0.00 0.00 0.00 0.00 0.01 0.05 0.11 0.23 0.38 0.57 0.74 0.92 1.07 1.03 0.89 0.79 0.86 1.12 1.39 1.40 1.17 0.94 0.82 0.75 0.64 0.58 0.56 0.51 0.45 0.39 0.34 0.30 0.29 0.31 0.31 0.30", "r²SCAN, half a hole": "0.00 0.00 0.00 0.00 0.00 0.00 0.00 0.00 0.01 0.03 0.07 0.12 0.19 0.31 0.45 0.53 0.67 0.87 0.91 0.73 0.59 0.63 0.80 1.01 1.22 1.42 1.53 1.51 1.26 0.98 0.90 0.86 0.77 0.66 0.54 0.46 0.40 0.40 0.38 0.36 0.37", "LAK, whole hole": "0.00 0.00 0.00 0.00 0.00 0.00 0.00 0.00 0.00 0.02 0.05 0.11 0.22 0.36 0.55 0.72 0.91 1.08 1.05 0.87 0.77 0.83 1.07 1.32 1.33 1.13 0.92 0.79 0.72 0.63 0.58 0.56 0.51 0.45 0.40 0.34 0.31 0.29 0.30 0.30 0.30"}, "peaks_in_eV_(and_Mb)": {"r²SCAN, whole hole": "536.6 (1.07), 539.7 (1.43)", "r²SCAN, half a hole": "536.8 (0.92), 541.2 (1.54)", "LAK, whole hole": "536.7 (1.09), 539.7 (1.36)"}, "edge_eV": {"r²SCAN, whole hole": 534.07, "r²SCAN, half a hole": 534.28, "LAK, whole hole": 534.11}, "mean_energy_eV": {"r²SCAN, whole hole": 539.93, "r²SCAN, half a hole": 540.72, "LAK, whole hole": 539.95}}, "change_from_the_perfect_film_eV": {"edge": {"r²SCAN, whole hole": 1.73, "r²SCAN, half a hole": 1.93, "LAK, whole hole": 1.82}, "mean energy": {"r²SCAN, whole hole": 1.0, "r²SCAN, half a hole": 1.41, "LAK, whole hole": 1.03}}, "run_times": ["r²SCAN ground state, with core levels and field gradients, in VASP, 2 runs (162 to 163 atoms): 385 to 619 s each on 16 vCPUs (Intel Xeon).", "r²SCAN single point with a core hole, and its absorption at that density, in VASP, 2 runs (162 to 163 atoms): 1,737 to 2,099 s each on 16 vCPUs (AMD EPYC).", "r²SCAN single point with half a core hole, and its absorption at that density, in VASP, 2 runs (162 to 163 atoms): 1,321 to 1,520 s each on 16 vCPUs (Intel Xeon).", "LAK single point with a core hole, and its absorption at that density, in VASP, 2 runs (162 to 163 atoms): 1,352 to 2,008 s each on 16 vCPUs (AMD EPYC, Intel Xeon).", "LAK ground state, with core levels and field gradients, in VASP, 2 runs (162 to 163 atoms): 484 to 584 s each on 16 vCPUs (AMD EPYC, Intel Xeon)."]}